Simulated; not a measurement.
{"formula": "Hf5Sn3", "space_group": "P6_3/mcm", "property": "relaxed structure and ground state", "method": {"name": "r²SCAN", "program": "dft", "spin_orbit_shift_from": {"band gap": "r²SCAN+SOC", "formation energy": "r²SCAN+SOC"}, "in_general": "The crystal is relaxed with density functional theory in a plane-wave PAW code, using r²SCAN, a meta-GGA functional, with spin. DFT starts from a learned potential's guess (PET-MAD or PET-OMat) where that lies near the starting structure, and from the starting structure too where the guess goes far. A few collinear magnetic orders are tried wherever a moment survives, and the relaxation keeps the starting symmetry unless such an order lowers it. All this is at 0 K, for perfectly ordered crystals, without zero-point energy, spin–orbit coupling, a Hubbard U or long-range dispersion forces.", "caveats": ["Grey tin, the reference for Sn, really lies about 0.02 eV per atom below white tin, the metal (Mehl et al., arXiv:2010.07168), and r²SCAN makes that 0.13. So a metal's formation energy can be about 0.1 eV too high for each Sn atom, as our fit to measured intermetallics also finds, with a wide scatter. That changes its energy above competing phases only as far as elemental Sn is one of those competing phases.", "In tests, the formation energies of hafnium's oxides and nitrides differed by up to 0.07 eV per atom between programs that used the same functional."]}, "notes": ["Grey tin, the reference for Sn, really lies about 0.02 eV per atom below white tin, the metal (Mehl et al., arXiv:2010.07168), and r²SCAN makes that 0.13. So a metal's formation energy can be about 0.1 eV too high for each Sn atom, as our fit to measured intermetallics also finds, with a wide scatter. That changes its energy above competing phases only as far as elemental Sn is one of those competing phases."], "values": {"volume_Å3_per_atom": 21.82, "density_g_per_cm3": 11.87, "formation_energy_eV_per_atom": -0.433, "cohesive_energy_eV_per_atom": 5.63, "band_gap_eV": 0.0, "formation_energy_with_spin_orbit_eV_per_atom": -0.435, "band_gap_with_spin_orbit_eV": 0.0, "magnetic_order": "none"}, "structure": {"cell": {"a": 8.407, "c": 5.705}, "sites": [["Hf", "4d", "1/3", "2/3", 0], ["Hf", "6g", 0.2456, 0, 0.25], ["Sn", "6g", 0.6075, 0, 0.25]], "relaxed_in": "r²SCAN", "starting_structure": "a measured one from the Crystallography Open Database", "before_relaxation": {"space_group": "P6_3/mcm", "cell": {"a": 8.376, "c": 5.737}, "sites": [["Hf", "4d", "1/3", "2/3", 0], ["Hf", "6g", 0.24, 0, 0.25], ["Sn", "6g", 0.615, 0, 0.25]]}}, "measured": ["Measured at an unlisted temperature: a = 8.376 Å and c = 5.737 Å (Monatshefte für Chemie 91, 1174, 1960; COD 1523285). The relaxed volume is 0.2% larger. In the measured cell, the relaxed fractional coordinates put every atom within 0.07 Å of its measured place."], "notes_on_the_results": {"notes": ["Relaxed Hf₅Sn₃: space group P6_3/mcm, 16 atoms in the primitive cell, 21.82 Å³ per atom, 11.87 g/cm³", "Neighbours: Hf1 has 8 Hf (2 at 2.85 and 6 at 3.54 Å) and 6 Sn at 2.96 Å. Hf2 has 5 Sn (2 at 2.89, 1 at 3.04 and 2 at 3.11 Å) and 10 Hf (4 at 3.52, 4 at 3.54 and 2 at 3.58 Å). Sn has 9 Hf at 2.89 to 3.11 Å and 2 Sn at 3.38 Å.", "Formation energy: −0.433 eV per atom, from hcp Hf (space group P6_3/mmc) and grey Sn (space group Fd-3m).", "Magnetism: no moments. No lower state came from starting with parallel spins.", "Band gap (r²SCAN): none, so it is a metal. The density of states at the Fermi level, averaged over about 0.1 eV, is 0.45 per eV per atom.", "In r²SCAN it is a metal with spin–orbit coupling and without it. The coupling raises the density of states at the Fermi level by 0.03 per eV per atom, to 0.48.", "In r²SCAN the coupling lowers the formation energy by 0.002 eV per atom, to −0.435."]}, "run_times": {"this_calculation": ["r²SCAN single point, 5 runs (16 atoms): from 17 s (150 k-points, light settings) to 39 s (150 k-points, spin-polarised, light settings) on 4 vCPUs, summing to 2.4 min.", "r²SCAN relaxation (16 atoms, 175 k-points, 4 steps): 16 s on 16 vCPUs (AMD EPYC).", "r²SCAN single point with band energies (16 atoms, 175 k-points, bands at 78 k-points): 18 s on 16 vCPUs (AMD EPYC).", "r²SCAN single point with density of states (16 atoms, 80 k-points, 640-point k-mesh for the density of states): 10 s on 16 vCPUs (AMD EPYC).", "r²SCAN+SOC single point with density of states (16 atoms, 80 k-points, 640-point k-mesh for the density of states): 44 s on 16 vCPUs (AMD EPYC).", "Together these used 33 vCPU-minutes."]}}